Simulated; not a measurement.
{"material": "amorphous B₆₀Al₄₀ oxide", "family": "silicate glasses and oxynitrides", "design": {"base": "B", "second": "Al", "second_percent": 40, "third": null, "third_percent": 0, "fourth": null, "fourth_percent": 0, "nitrogen": 0}, "nominal_atomic_percent": {"Al": 16.0, "B": 24.0, "O": 60.0}, "method": "One cell of this glass, which learned potentials quenched from the melt and DFT then relaxed. One cell's values scatter about the glass's. Springs kept the hot anions from pairing. So fast a quench leaves more disorder than a real glass has, and the composition may really crystallise or unmix. VASP then calculated the cells in r²SCAN+rVV10 at one k-point, without spin. A cell counts as relaxed if no force is over 0.15 eV/Å. A learned potential proposes how the ions follow a strain or a field, and directions in which it slides are pinned. That can leave one cell's modulus a fifth too high. The moduli are Voigt's averages, an upper bound. Neighbours are counted within 1.32 times the cation's usual distance to its three nearest anions, and their means are over the cations. The mean bond length averages each kind of bond's median. The formation energy is from the elements' crystals and molecules, whose runs had their own cutoff and k-meshes, with no correction. The electrons' responses are plain r²SCAN's. The spectrum is of independent electrons on a finer mesh, with the empty bands raised by HSE06's shift. Tauc's line is fitted where α is 30,000 to 200,000 per cm, and no gap is given where it ends well below the cells' lowest transitions. The index is at 633 nm, from ε∞ in a finite field, with that spectrum's dispersion.", "check_against_measurements": {"summary": "Against measurements on dense films and bulk glasses of oxides and oxynitrides, this method's mean error, and its root-mean-square error in a change, were: density 1% low and 5% (45 cases); Young's modulus 18% low and 21% (29 cases); index 1% high and 3% (34 cases); dielectric constant κ 3% low and 37% (76 cases); Tauc gap 13% low and 23% (31 cases, and 1 with no value). Over amorphous materials of all sorts, they were 1% high and 2% for 50 bond lengths, and 1% high and 13% for 53 coordination numbers. No formation energy or thermal conductivity was compared.", "properties": {"density": {"bar": "met", "least_change_taken_as_resolved": "12%"}, "Young's modulus": {"bar": "missed, with an error in a change of 21% (23% among films), against a bar of 11% and 64% for predicting no change", "least_change_taken_as_resolved": "26%"}, "refractive index": {"bar": "missed, with an error in a change of 4.1% among films, against a bar of 3.5% and 19% for predicting no change", "least_change_taken_as_resolved": "7%"}, "dielectric constant κ": {"bar": "missed, with an error in a change of 37% (45% among films), against a bar of 15% and 90% for predicting no change", "least_change_taken_as_resolved": "57%"}, "Tauc gap": {"bar": "missed, with an error in a change of 23%, against a bar of 9% and 39% for predicting no change", "least_change_taken_as_resolved": "26%"}, "mean bond length": {"bar": "missed, with an error in a change of 2.7% among films, against a bar of 2% and 22% for predicting no change", "least_change_taken_as_resolved": "4%"}, "mean coordination number": {"bar": "missed, with an error in a change of 13% (15% among films), against a bar of 10% and 69% for predicting no change", "least_change_taken_as_resolved": "17%"}}}, "atoms_in_the_cell": {"Al": 16, "B": 24, "O": 60}, "density_g_per_cm3": 2.389, "youngs_modulus_gpa": 61.518, "mean_coordination": 3.5, "mean_bond_length_angstrom": 1.567, "formation_energy_ev_per_atom": -2.753, "static_dielectric_constant": 5.357, "refractive_index": 1.561, "tauc_gap_ev": 6.914, "bulk_modulus_gpa": 41.408, "shear_modulus_gpa": 24.56, "electronic_dielectric_constant": 2.405, "hse06_gap_between_levels_at_gamma_ev": 5.97, "failures": [], "structure_from_the_learned_potential": {"cubic_cell_side_angstrom": 10.464, "positions_angstrom": {"Al": [[1.436, 0.169, 0.869], [10.052, 5.053, 1.539], [8.777, 8.985, 3.859], [0.918, 5.547, 9.178], [8.526, 6.36, 7.627], [2.913, 2.589, 2.863], [5.225, 0.032, 2.596], [0.648, 4.247, 4.37], [5.598, 3.92, 5.587], [4.165, 9.256, 9.779], [1.573, 0.681, 6.095], [5.989, 9.054, 5.254], [4.759, 4.269, 0.513], [5.57, 7.218, 3.025], [10.219, 7.888, 0.037], [1.918, 8.181, 7.975]], "B": [[4.497, 7.755, 7.42], [2.321, 3.106, 8.547], [7.776, 8.029, 1.398], [7.373, 0.627, 4.071], [5.426, 5.485, 7.946], [9.465, 1.076, 7.052], [3.168, 0.831, 9.341], [3.291, 6.632, 10.095], [7.206, 0.49, 6.586], [0.496, 6.956, 3.373], [3.849, 2.327, 6.83], [7.089, 8.982, 8.378], [0.58, 2.229, 1.127], [6.428, 2.232, 10.228], [6.183, 10.297, 10.387], [4.231, 4.832, 3.145], [0.142, 9.749, 8.133], [0.748, 6.187, 6.626], [2.646, 0.051, 3.502], [1.641, 8.598, 2.198], [7.533, 6.889, 5.087], [7.149, 5.692, 1.508], [8.326, 3.548, 4.509], [7.107, 4.295, 9.139]], "O": [[7.905, 8.919, 2.376], [0.397, 5.59, 3.102], [6.61, 0.969, 3.038], [2.448, 9.731, 2.324], [4.259, 6.143, 2.834], [8.659, 0.246, 4.157], [9.549, 0.099, 8.06], [5.05, 8.057, 6.248], [0.753, 8.858, 1.173], [8.432, 5.49, 1.789], [4.728, 6.645, 8.178], [6.836, 9.958, 7.416], [7.644, 8.348, 5.121], [10.457, 1.126, 0.6], [8.554, 7.954, 0.322], [6.642, 6.449, 4.19], [0.657, 5.176, 5.787], [2.543, 10.197, 10.052], [4.403, 0.484, 9.014], [5.288, 8.951, 3.573], [7.81, 7.904, 8.126], [3.741, 0.919, 3.276], [5.202, 10.035, 0.89], [5.11, 2.489, 6.404], [6.92, 0.922, 10.267], [9.985, 7.744, 3.825], [3.845, 7.749, 0.157], [5.853, 5.172, 6.74], [8.083, 5.079, 8.682], [6.22, 4.804, 1.299], [5.758, 4.732, 9.084], [6.692, 7.098, 1.552], [0.059, 1.521, 6.381], [3.113, 1.25, 6.5], [1.619, 7.206, 6.567], [3.842, 3.894, 2.131], [10.345, 6.173, 7.812], [3.641, 8.66, 8.054], [5.208, 2.581, 0.201], [2.158, 6.831, 9.2], [8.297, 6.179, 5.916], [7.363, 3.086, 9.686], [6.294, 9.154, 9.552], [2.345, 1.897, 9.222], [0.13, 6.136, 0.205], [1.24, 9.799, 7.299], [0.151, 3.474, 1.29], [4.488, 4.265, 4.325], [1.837, 3.092, 4.068], [1.904, 1.818, 1.593], [8.164, 1.424, 6.722], [6.573, 0.331, 5.317], [3.511, 5.35, 10.402], [9.516, 3.517, 4.132], [3.251, 3.363, 7.586], [0.291, 8.668, 8.987], [1.338, 3.95, 8.889], [7.123, 3.454, 4.808], [1.8, 10.431, 4.492], [1.697, 7.535, 2.976]]}}, "structure_relaxed_by_dft": {"cubic_cell_side_angstrom": 10.469, "positions_angstrom": {"Al": [[1.437, 0.146, 0.888], [10.057, 5.042, 1.52], [8.781, 8.983, 3.854], [0.909, 5.553, 9.172], [8.535, 6.367, 7.627], [2.907, 2.584, 2.862], [5.226, 0.035, 2.598], [0.645, 4.245, 4.368], [5.597, 3.921, 5.581], [4.173, 9.261, 9.787], [1.578, 0.702, 6.102], [5.991, 9.044, 5.236], [4.759, 4.266, 0.517], [5.567, 7.218, 3.003], [10.231, 7.89, 0.025], [1.914, 8.206, 7.986]], "B": [[4.492, 7.762, 7.425], [2.346, 3.119, 8.56], [7.782, 8.04, 1.39], [7.378, 0.624, 4.077], [5.423, 5.483, 7.953], [9.474, 1.104, 7.05], [3.178, 0.841, 9.361], [3.287, 6.632, 10.103], [7.208, 0.499, 6.596], [0.486, 6.941, 3.378], [3.88, 2.328, 6.846], [7.09, 8.985, 8.383], [0.552, 2.204, 1.132], [6.441, 2.229, 10.23], [6.187, 10.298, 10.395], [4.22, 4.837, 3.155], [0.143, 9.781, 8.141], [0.757, 6.215, 6.608], [2.65, 0.046, 3.516], [1.652, 8.575, 2.209], [7.534, 6.885, 5.082], [7.153, 5.685, 1.504], [8.318, 3.562, 4.51], [7.124, 4.304, 9.147]], "O": [[7.908, 8.929, 2.374], [0.382, 5.574, 3.085], [6.609, 0.968, 3.049], [2.449, 9.717, 2.341], [4.25, 6.15, 2.838], [8.665, 0.238, 4.167], [9.553, 0.124, 8.063], [5.062, 8.081, 6.264], [0.769, 8.83, 1.174], [8.44, 5.486, 1.774], [4.71, 6.639, 8.175], [6.869, 9.992, 7.456], [7.648, 8.346, 5.118], [10.445, 1.08, 0.622], [8.568, 7.977, 0.317], [6.638, 6.461, 4.176], [0.676, 5.208, 5.761], [2.553, 10.206, 10.073], [4.411, 0.49, 9.023], [5.286, 8.949, 3.561], [7.813, 7.906, 8.12], [3.739, 0.92, 3.27], [5.205, 10.046, 0.895], [5.144, 2.476, 6.406], [6.93, 0.915, 10.262], [9.979, 7.734, 3.824], [3.844, 7.752, 0.16], [5.854, 5.159, 6.748], [8.102, 5.093, 8.695], [6.211, 4.801, 1.318], [5.774, 4.747, 9.1], [6.7, 7.1, 1.543], [0.076, 1.556, 6.396], [3.111, 1.271, 6.515], [1.614, 7.245, 6.566], [3.844, 3.886, 2.134], [10.353, 6.185, 7.804], [3.639, 8.67, 8.067], [5.218, 2.584, 0.193], [2.151, 6.839, 9.203], [8.299, 6.177, 5.915], [7.378, 3.088, 9.69], [6.277, 9.148, 9.558], [2.359, 1.915, 9.251], [0.127, 6.135, 0.196], [1.246, 9.828, 7.307], [0.125, 3.456, 1.266], [4.464, 4.272, 4.343], [1.834, 3.087, 4.071], [1.885, 1.801, 1.612], [8.17, 1.442, 6.701], [6.576, 0.311, 5.326], [3.512, 5.348, 10.411], [9.516, 3.523, 4.16], [3.307, 3.365, 7.621], [0.295, 8.691, 8.993], [1.355, 3.969, 8.863], [7.108, 3.473, 4.777], [1.803, 10.443, 4.506], [1.695, 7.521, 3.001]]}}, "run_times": ["melt and quench on the learned potential PET-MAD-S 1.6 (with VASP's single points, to correct its pressure), 6 runs (100 atoms): 3,195 to 3,721 s each on 4 vCPUs (Intel Xeon).", "r²SCAN+rVV10 relaxation in VASP, 6 runs (100 atoms): 214 to 372 s each on 16 vCPUs (AMD EPYC, Intel Xeon).", "r²SCAN response to a field in VASP, 4 runs (100 atoms): 612 to 992 s each on 16 vCPUs (AMD EPYC, Intel Xeon).", "r²SCAN+rVV10 force constants in VASP, 4 runs (100 atoms): 440 to 599 s each on 16 vCPUs (AMD EPYC, Intel Xeon).", "r²SCAN+rVV10 elastic constants in VASP, 6 runs (100 atoms): 553 to 963 s each on 16 vCPUs (AMD EPYC, Intel Xeon).", "HSE06 levels in VASP, 4 runs (100 atoms): 69 to 99 s each on 16 vCPUs (AMD EPYC, Intel Xeon).", "r²SCAN optical spectrum in VASP, 4 runs (100 atoms): 289 to 778 s each on 16 vCPUs (AMD EPYC, Intel Xeon)."]}